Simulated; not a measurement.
{"formula": "LaMnInS3", "space_group": "P2_1/m", "property": "effective masses", "method": {"name": "r²SCAN+rVV10 without spin–orbit coupling or phonons, as the bare bands' conductivity masses, averaged over each edge's carriers at 300 K", "program": "The DFT code and BoltzTraP2 26.3.1", "known_error": "We have no test on magnets, whose masses depend strongly on the functional."}, "notes": ["A carrier's mass is the harmonic mean over directions.", "The distance to the next band is the least at one k-point, among the states within 0.1 eV of the edge.", "Spin–orbit coupling on its heavy atoms can change the masses markedly.", "The moments are held in their order, which a real crystal may have lost at 300 K. Another order, even of nearly the same energy, can halve or double a heavy mass.", "Coordinates of k are in the reciprocal axes of the conventional cell.", "The remaining notes are on the crystal's structure and ground state.", "A non-collinear magnetic order, of which none was calculated, may be lower.", "Without a U, the gap in r²SCAN+rVV10 of a compound with moments on an open d shell can be several times too narrow.", "r²SCAN+rVV10 can choose the wrong magnetic order, or give one to a crystal that really has none."], "caution": "Some of these results are doubtful; see the notes after them.", "structure": {"cell": {"a": 7.469, "b": 4.126, "c": 9.74, "beta": 99.37}, "sites": [["La", "2e", 0.2326, 0.25, 0.4197], ["Mn", "2e", 0.983, 0.25, 0.8862], ["In", "2e", 0.5755, 0.25, 0.1546], ["S", "2e", 0.039, 0.25, 0.655], ["S", "2e", 0.1834, 0.25, 0.0997], ["S", "2e", 0.5202, 0.25, 0.6581]], "relaxed_in": "r²SCAN+rVV10", "starting_structure": "a calculated one from the Open Quantum Materials Database"}, "values": {"electron_mass_mₑ": 2.4, "electron_masses_by_direction_mₑ": {"at 12° from the normal to the bc plane": 1.5, "at 12° from c": 3.4, "along b": 3.8}, "electron_density_of_states_mass_mₑ": 4.4, "effective_density_of_conduction_states_at_300_K_per_cm3": 2.3e+20, "conduction_bottom_at": "zone-boundary point k = (0, 0.5, 0)", "distance_to_the_next_conduction_band_of_its_spin_eV": 0.14, "hole_mass_mₑ": 1.7, "hole_masses_by_direction_mₑ": {"at 4° from [10−1]": 1.0, "at 19° from [101]": 2.0, "along b": 3.5}, "hole_density_of_states_mass_mₑ": 1.9, "effective_density_of_valence_states_at_300_K_per_cm3": 6.7e+19, "valence_top_at": "zone-boundary point k = (0, 0, 0.5)", "distance_to_the_next_valence_band_of_its_spin_eV": 0.29}, "ground_state": {"method": "r²SCAN+rVV10", "program": "dft", "energy_above_hull_meV_per_atom": 66, "magnetic_order": "antiferromagnetic"}, "notes_on_the_results": {"notes": ["HSE06 puts the conduction bottom at Γ, so the electrons' masses may differ from these.", "HSE06 puts the valence top at zone-boundary point k = (0.5, 0, 0), so the holes' masses may differ from these."]}, "run_times": {"this_property": ["r²SCAN+rVV10 single point with band energies, 5 runs (12 atoms, 120 k-points, spin-polarised): from 27 s (bands at 56 k-points) to 68 s (bands at 320 k-points) on 16 vCPUs (AMD EPYC), summing to 4.6 min.", "BoltzTraP2, band interpolation and Boltzmann transport (12 atoms, 12 bands, 569 irreducible k-points): 6 s on 4 vCPUs (AMD EPYC).", "Together these used 74 vCPU-minutes."]}}